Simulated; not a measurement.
{"formula": "Ba2PdAu3Sb4", "space_group": "P-4m2", "property": "orbital make-up of the electronic states", "method": {"name": "r²SCAN+rVV10, with Löwdin's projections of the states", "program": "our DFT code", "known_error": "In our tests on 61 crystals, our DFT code and VASP agreed within 0.05 eV on a centre and 1 point on a share nine times in ten, but another choice of orbitals often changes a share by 10 to 60% of itself, and typically moves a centre by 0.1 eV, or by 0.3 for an early metal's d and 0.7 for a metal's p."}, "notes": ["Our DFT code projects the states on free atoms' orbitals, made orthogonal by Löwdin's method, and our own script averages over energy, so counts and shares are approximate.", "A shell's centre is the mean energy of the middle 80% of its filled states, over all its element's atoms, and its marks are the means around their 10% and 90% points. Its count includes its share of the bonds, so a formally empty shell has one too.", "Energies are from the Fermi level, and states are counted down to −12 eV, or −17 for Ba 5p, Sb 5s and Sb 5p. A shell may have gaps between its marks, so its centre is a mean and needn't be a level. Weight in a distant band can pull a mark far out, and the centre too.", "Densities of states are of both spins, and are converged to about 5%, except beside narrow peaks and in dips. Those at the Fermi level are averaged over about 0.1 eV, so beside a steep edge they take in its tail.", "The rest of the states lies in shells that aren't named, such as most elements' outer s, or in no orbital, as between the atoms. Most metals' empty p shells aren't projected on, so their neighbours' counts and shares take in part of that weight.", "The empty d shell of Ba is projected on for the shares, and not for the counts.", "The d shell of Ba is wide enough to take in part of the neighbours' states, so its weight at the Fermi level can be too high.", "These states are calculated without spin–orbit coupling, which would split Au 5d, Ba 5p and Sb 5p."], "values": {"filled_shells": {"Ba 5p": {"electrons_per_atom": 6.0, "centre_eV": -13.81, "lower_mark_eV": -13.9, "upper_mark_eV": -13.2}, "Pd 4d": {"electrons_per_atom": 9.5, "centre_eV": -2.79, "lower_mark_eV": -4.0, "upper_mark_eV": -1.3}, "Au 5d": {"electrons_per_atom": 9.7, "centre_eV": -5.1, "lower_mark_eV": -6.0, "upper_mark_eV": -3.4}, "Sb 5s": {"electrons_per_atom": 1.8, "centre_eV": -9.57, "lower_mark_eV": -11.3, "upper_mark_eV": -3.1}, "Sb 5p": {"electrons_per_atom": 3.8, "centre_eV": -3.33, "lower_mark_eV": -6.5, "upper_mark_eV": -0.7}}, "states_at_the_fermi_level_per_eV_per_atom": 0.4, "mean_states_per_eV_per_atom_in_ranges_from_the_fermi_level": {"−1.5 to 0 eV": 0.47, "−0.3 to 0 eV": 0.32, "0 to 0.3 eV": 0.41, "0 to 1.5 eV": 0.28}, "shares_at_the_fermi_level_percent": {"Sb 5p": 52, "Ba 5d": 16, "Pd 4d": 10, "Au 5d": 10, "Sb 5s": 4, "the rest": 9}, "states_at_the_fermi_level_per_eV_per_atom_of_its_element": {"Ba 5d": 0.31, "Pd 4d": 0.4, "Au 5d": 0.13, "Sb 5s": 0.04, "Sb 5p": 0.52}}, "structure": {"cell": {"a": 4.837, "c": 11.035}, "sites": [["Ba", "2g", 0, 0.5, 0.2414], ["Pd", "1a", 0, 0, 0], ["Au", "1b", 0.5, 0.5, 0], ["Au", "2g", 0, 0.5, 0.6333], ["Sb", "1c", 0.5, 0.5, 0.5], ["Sb", "1d", 0, 0, 0.5], ["Sb", "2g", 0, 0.5, 0.8785]], "relaxed_in": "r²SCAN+rVV10", "starting_structure": "a calculated one from the Alexandria database"}, "ground_state": {"method": "r²SCAN+rVV10", "program": "our DFT code", "energy_above_hull_meV_per_atom": 39, "magnetic_order": "none"}, "notes_on_the_results": {"notes": ["Within 1.5 eV of the Fermi level the density of states, per eV and atom and averaged over about 0.1 eV, is highest (0.60) at −1.05 eV. Within 1.5 eV of the Fermi level it is lowest (0.18) at +0.90 eV."]}, "run_times": {"this_property": ["Our DFT code, r²SCAN+rVV10 single point with density of states, 2 runs (10 atoms, 256 k-points, 1,176-point k-mesh for the density of states): 37 to 85 s each on 16 vCPUs.", "Of these, the runs added for the analysis of the shells (methods run: r²SCAN+rVV10) used 23 vCPU-minutes.", "Of these, the runs added for the analysis of the Fermi level (methods run: r²SCAN+rVV10) used 9.9 vCPU-minutes.", "A calculation may also rest on runs that weren't added for it."]}}